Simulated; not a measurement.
{"formula": "Ir2Al9", "space_group": "P2_1/c", "property": "plasma frequency and Fermi velocity", "method": {"name": "r²SCAN", "program": "The DFT code and BoltzTraP2 26.3.1", "known_error": "In our tests on 28 metals, its plasma frequencies missed the measured ones by 13% in the median and were mostly too high, most of all in the magnets Fe and FeSn, at 1.7 and 2.6 times the measured."}, "notes": ["BoltzTraP2 interpolated the bands from 445 irreducible k-points. The sums over the Fermi surface are at 300 K, without spin–orbit coupling. The plasma frequency is Drude's, unscreened. All electrons are taken to have one mean free path λ, which isn't calculated. Correlations that make electrons heavier are left out."], "values": {"plasma_frequency_eV": 3.05, "rms_fermi_velocity_1e5_m_per_s": 5.25, "resistivity_times_mean_free_path_1e-16_ohm_m2": 30.3, "lowest_plasma_frequency_eV": 2.42, "highest_plasma_frequency_eV": 3.69, "resistivity_times_mean_free_path_along_best_axis_1e-16_ohm_m2": 22.6, "resistivity_times_mean_free_path_along_worst_axis_1e-16_ohm_m2": 41.7}, "structure": {"cell": {"a": 6.356, "b": 6.434, "c": 8.709, "beta": 95.09}, "sites": [["Ir", "4e", 0.2637, 0.1232, 0.8313], ["Al", "2a", 0, 0, 0], ["Al", "4e", 0.0983, 0.7138, 0.2257], ["Al", "4e", 0.2144, 0.1044, 0.5393], ["Al", "4e", 0.3878, 0.6933, 0.4983], ["Al", "4e", 0.4024, 0.0199, 0.2719]], "relaxed_in": "r²SCAN", "starting_structure": "a measured one from the Crystallography Open Database"}, "ground_state": {"method": "r²SCAN", "program": "dft", "energy_above_hull_meV_per_atom": 0, "magnetic_order": "none"}, "notes_on_the_results": {"notes": ["The plasma frequency is 3.69 eV at 3° from the normal to the bc plane, 2.88 at 3° from c and 2.42 along b, with a root mean square of 3.05.", "The resistivity times λ is 22.6 × 10⁻¹⁶ Ω m² along a, 32.5 normal to the ab plane and 41.7 along b, with a harmonic mean of 30.3."]}, "run_times": {"this_property": ["r²SCAN single point with band energies, 5 runs (22 atoms, 120 k-points): from 11 s (bands at 63 k-points) to 45 s (bands at 445 k-points) on 16 vCPUs, summing to 2.4 min.", "BoltzTraP2, band interpolation and Boltzmann transport, 3 runs (22 atoms, 6 bands): from 4 s (445 irreducible k-points) to 5 s (176 irreducible k-points) on 4 vCPUs (AMD EPYC), summing to 14 s.", "Together these used 39 vCPU-minutes."]}}